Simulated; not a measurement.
{"material": "amorphous SiO₂/largely crystalline HfO₂ with an oxide layer of 50% Al and 50% Lu", "family": "dipole layers between amorphous silica and largely crystalline hafnia", "design": {"dopant": "Al", "codopant": "Lu", "share": 50}, "added_cations_1e14_per_cm2": {"Al": 3.63, "Lu": 3.63}, "method": "Learned potentials made this structure. NEP89 quenched the two films, and PET-MAD relaxed them, and then, with every mass set to 25 u, melted the middle of the stack at 5000 K, held it at 3200 K for 4.5 ps, cooled it to 1400 K in 9 ps and then to 100 K, and relaxed it. r²SCAN at 500 eV (PAW, Γ point, dipole correction) then relaxed it for up to 12 steps, towards 0.12 eV/Å. Atoms tagged 0 stayed where the potentials put them, and those tagged 2 moved as one body. The undoped stacks' and crystalline oxides' values were calculated beforehand in the DFT code, with the same PAW files. A threshold shift is the vacuum step of a blank, which is the same stack with a layer of HfO₂, less this stack's.", "check_against_measurements": "This method missed its check: for six elements, differences between mean shifts were 0.32 V off, where 0.25 was allowed and predicting no change gives 0.44. That supports a large change's direction, and not its size. The other quantities are unchecked. Measured with Al alone, in other stacks: +40 mV for each 10¹⁴/cm² (Suarez-Segovia et al., IEEE Electron Device Letters), and +0.12 V for 0.56 nm of its oxide (Zheng et al., IEEE Transactions on Electron Devices, 2022). No measured shift was compared for Lu.", "limits": "There is no silicon channel, gate metal or fixed charge, and the layer was put at the interface by hand. The potentials have no explicit long-range electrostatics. PET-MAD's energies favour large dipoles more than r²SCAN's do, so it probably exaggerates differences between layers. The slab's free faces can set its gap. The melt's height is fixed by an assumed volume for each oxide, which the added thickness mostly repeats.", "note": "This is one small glass. Its step scatters from glass to glass by 0.6 to 1.2 V, depending on the layer, so only the mean of many is a prediction. A state's shares are as the DFT code divides it among the atoms, and another division would give other shares.", "zero_of_the_shifts": "The blank only adds HfO₂ to HfO₂, which should shift nothing, yet its vacuum step lies 0.26 ± 0.05 V from that of the stack with no layer, for an unknown cause. So the zero of these shifts is unsure by about that much, and those from the blank were mostly more negative than the measured ones. This layer's mean shift is negative from the blank and positive from the stack with no layer, so the calculation doesn't show which way it moves a threshold.", "threshold_shift_of_all_cells_V": {"mean": -0.135, "standard_error": 0.084, "cells": 128, "mean_from_the_stack_with_no_layer": 0.13}, "r2SCAN": {"vacuum_step_hafnia_less_silica_eV": -1.128, "slab_gap_eV": 4.163, "highest_filled_state_shares": {"O": 0.95, "Si": 0.0, "Hf": 0.05, "Lu": 0.0, "Al": 0.0}, "lowest_empty_state_shares": {"O": 0.6, "Si": 0.02, "Hf": 0.2, "Lu": 0.13, "Al": 0.05}, "threshold_shift_V": -0.796, "largest_force_left_eV_per_angstrom": 0.095, "dopants": {"Al": {"effective_coordination_number": 4.15, "oxygen_bond_angstrom": 1.777, "share_of_its_oxygens_on_Si": 0.43, "share_of_its_oxygens_on_Hf": 0.57}, "Lu": {"effective_coordination_number": 5.24, "oxygen_bond_angstrom": 2.202, "share_of_its_oxygens_on_Si": 0.29, "share_of_its_oxygens_on_Hf": 0.71}}, "Si_O_Si_bridges": 42, "oxygens_on_one_Si": 12, "O_O_bonds": 0}, "structure_from_the_learned_potentials": {"cell_angstrom": [10.5, 10.5, 29.0], "elements": "O O O O O Si O Si O O O O Si O Si O Si O Si O O O O Si O Si Si Si O Si O O O Si O Si Si O Si Si O O Si O O Si O Si O O O O O O O Si Si O O O O Si O O O O O O Si O O Si O O O O Hf O Hf Hf Hf Hf O O O O O O O Hf O O O O O O Hf O Hf Hf O O O O O O Hf O O O O Hf O Hf O O O Hf O Hf O O O O Hf O O O O O Hf Hf Hf O O Hf Hf O O Hf O Hf Hf Hf O O Lu O O O O Lu O O Lu Al Al Lu Al O O Al O O", "tags": "11101000101010011001111111101001000111111101001000110011101000000100001011211122222121222121112122121111212211212121222222112212221211111211211211111111111111111111", "positions_angstrom": [[3.987, 1.962, 10.264], [2.185, 7.931, 10.205], [5.354, 2.012, 12.457], [7.817, 4.798, 8.181], [1.714, 5.168, 10.675], [1.522, 1.25, 6.43], [5.402, 3.393, 7.924], [4.64, 0.647, 6.561], [2.202, 9.316, 12.495], [2.52, 8.545, 5.61], [4.171, 4.816, 9.933], [1.077, 5.396, 6.91], [4.431, 0.541, 9.628], [9.558, 6.74, 8.142], [8.636, 4.002, 7.024], [9.488, 0.958, 9.446], [3.238, 5.163, 11.238], [3.071, 0.876, 6.316], [10.462, 2.067, 8.783], [3.592, 6.403, 12.154], [9.368, 0.91, 12.143], [7.476, 6.631, 9.942], [2.711, 1.405, 12.558], [9.615, 7.425, 13.243], [0.122, 4.042, 12.384], [1.278, 8.465, 11.469], [6.687, 9.676, 11.494], [1.106, 8.886, 6.327], [6.229, 5.562, 12.181], [4.436, 5.568, 5.929], [0.708, 10.421, 5.867], [0.573, 2.91, 10.025], [4.964, 9.688, 5.927], [10.241, 6.297, 6.722], [1.336, 2.779, 5.824], [10.26, 3.6, 13.874], [3.874, 2.298, 11.853], [6.989, 10.498, 12.927], [2.693, 0.03, 13.396], [9.457, 0.035, 10.782], [3.485, 3.821, 12.164], [9.579, 5.055, 10.173], [2.011, 4.146, 6.457], [0.184, 9.479, 10.805], [1.316, 8.785, 7.954], [4.153, 4.334, 8.408], [0.194, 2.118, 14.263], [5.995, 3.208, 6.399], [0.04, 7.7, 5.944], [4.352, 5.691, 7.549], [8.54, 6.719, 12.271], [9.343, 8.97, 13.462], [7.597, 3.036, 6.294], [9.241, 5.176, 6.055], [3.079, 10.184, 9.521], [0.369, 4.31, 10.808], [7.125, 6.732, 11.521], [9.753, 3.099, 7.765], [8.061, 9.677, 10.668], [5.626, 4.54, 5.534], [3.855, 8.33, 7.849], [4.02, 8.399, 6.219], [4.667, 7.1, 5.483], [5.421, 1.825, 5.795], [1.115, 1.322, 7.975], [5.483, 10.317, 10.642], [2.792, 3.655, 7.81], [5.012, 0.698, 8.145], [2.661, 8.774, 8.871], [3.067, 4.83, 5.415], [4.248, 10.304, 13.846], [8.626, 5.834, 9.11], [6.011, 2.461, 14.705], [3.912, 10.089, 17.836], [2.389, 1.975, 23.584], [2.41, 5.575, 19.939], [3.861, 9.021, 19.495], [3.88, 4.694, 17.49], [7.638, 8.373, 23.157], [2.387, 5.786, 22.062], [0.638, 8.374, 23.16], [0.639, 3.122, 23.159], [7.639, 6.9, 21.769], [7.475, 0.778, 17.799], [0.638, 9.624, 21.575], [1.945, 0.088, 14.864], [0.639, 1.651, 21.769], [5.889, 7.228, 23.583], [0.639, 4.374, 21.577], [5.087, 3.735, 15.99], [9.386, 9.667, 23.53], [3.809, 5.119, 15.066], [5.568, 7.609, 15.878], [6.481, 5.069, 14.853], [9.387, 1.975, 23.583], [4.509, 2.001, 16.852], [4.139, 8.372, 23.16], [7.637, 1.65, 21.769], [3.018, 6.311, 16.555], [5.888, 5.786, 22.061], [4.026, 7.324, 18.036], [2.435, 0.258, 19.911], [9.282, 4.233, 17.258], [3.109, 7.704, 15.159], [2.388, 7.226, 23.585], [6.191, 10.361, 15.402], [5.887, 0.537, 22.059], [9.388, 7.226, 23.585], [5.935, 0.501, 19.904], [5.997, 5.586, 19.599], [4.136, 4.372, 21.578], [0.574, 9.756, 19.414], [7.638, 9.623, 21.573], [6.166, 7.341, 17.753], [4.136, 9.622, 21.576], [6.482, 3.782, 17.392], [2.386, 9.668, 23.533], [2.387, 0.537, 22.06], [0.638, 6.9, 21.77], [9.388, 0.538, 22.058], [5.888, 1.977, 23.584], [5.887, 4.418, 23.535], [9.467, 5.602, 19.856], [10.032, 8.139, 18.937], [7.638, 3.122, 23.16], [4.138, 1.65, 21.77], [2.009, 8.185, 19.542], [4.138, 6.899, 21.773], [7.636, 4.373, 21.576], [2.385, 4.417, 23.536], [7.87, 4.653, 18.957], [9.388, 5.787, 22.06], [7.506, 9.852, 19.383], [0.531, 7.333, 12.397], [5.903, 8.444, 19.476], [0.454, 0.963, 15.847], [4.151, 4.709, 19.464], [9.388, 4.416, 23.533], [0.927, 0.1, 17.611], [6.037, 2.033, 18.463], [5.888, 9.668, 23.532], [0.664, 6.558, 19.296], [8.394, 5.262, 15.635], [4.138, 3.122, 23.161], [7.641, 6.097, 17.366], [0.278, 4.568, 15.079], [6.722, 3.73, 13.137], [1.194, 5.73, 17.431], [6.312, 8.129, 11.889], [8.628, 3.781, 14.051], [4.208, 2.749, 19.306], [4.744, 6.598, 13.87], [7.463, 2.872, 19.489], [9.328, 0.172, 19.911], [2.831, 1.493, 18.127], [7.594, 10.259, 16.385], [5.712, 0.86, 13.955], [4.287, 9.37, 15.853], [0.475, 4.186, 16.78], [8.978, 0.303, 15.347], [9.32, 6.706, 14.682], [8.75, 0.046, 13.533], [7.52, 8.86, 17.502], [1.225, 2.597, 16.927]]}, "structure_after_r2SCAN": {"cell_angstrom": [10.5, 10.5, 29.0], "elements": "O O O O O Si O Si O O O O Si O Si O Si O Si O O O O Si O Si Si Si O Si O O O Si O Si Si O Si Si O O Si O O Si O Si O O O O O O O Si Si O O O O Si O O O O O O Si O O Si O O O O Hf O Hf Hf Hf Hf O O O O O O O Hf O O O O O O Hf O Hf Hf O O O O O O Hf O O O O Hf O Hf O O O Hf O Hf O O O O Hf O O O O O Hf Hf Hf O O Hf Hf O O Hf O Hf Hf Hf O O Lu O O O O Lu O O Lu Al Al Lu Al O O Al O O", "tags": "11101000101010011001111111101001000111111101001000110011101000000100001011211122222121222121112122121111212211212121222222112212221211111211211211111111111111111111", "positions_angstrom": [[3.989, 1.973, 10.229], [2.216, 7.898, 10.178], [5.309, 2.078, 12.445], [7.817, 4.798, 8.181], [1.728, 5.216, 10.525], [1.522, 1.25, 6.43], [5.402, 3.393, 7.924], [4.64, 0.647, 6.561], [2.201, 9.294, 12.44], [2.52, 8.545, 5.61], [4.207, 4.809, 9.928], [1.077, 5.396, 6.91], [4.419, 0.541, 9.618], [9.558, 6.74, 8.142], [8.636, 4.002, 7.024], [9.47, 0.952, 9.394], [3.221, 5.179, 11.184], [3.071, 0.876, 6.316], [10.462, 2.067, 8.783], [3.594, 6.406, 12.101], [9.435, 0.879, 12.061], [7.492, 6.666, 9.91], [2.717, 1.373, 12.502], [9.621, 7.387, 13.183], [0.27, 4.092, 12.33], [1.284, 8.444, 11.412], [6.71, 9.672, 11.426], [1.106, 8.886, 6.327], [6.223, 5.533, 12.076], [4.436, 5.568, 5.929], [0.708, 10.421, 5.867], [0.576, 2.906, 10.015], [4.964, 9.688, 5.927], [10.241, 6.297, 6.722], [1.336, 2.779, 5.824], [10.387, 3.551, 13.776], [3.836, 2.32, 11.811], [7.031, 10.55, 12.806], [2.76, -0.008, 13.319], [9.476, -0.003, 10.704], [3.344, 3.815, 12.091], [9.566, 5.039, 10.17], [2.011, 4.146, 6.457], [0.2, 9.444, 10.71], [1.316, 8.785, 7.954], [4.153, 4.334, 8.408], [0.367, 2.082, 14.149], [5.995, 3.208, 6.399], [0.04, 7.7, 5.944], [4.352, 5.691, 7.549], [8.528, 6.618, 12.27], [9.259, 8.92, 13.331], [7.597, 3.036, 6.294], [9.241, 5.176, 6.055], [3.067, 10.186, 9.522], [0.41, 4.335, 10.746], [7.136, 6.723, 11.484], [9.753, 3.099, 7.765], [8.073, 9.652, 10.58], [5.626, 4.54, 5.534], [3.855, 8.33, 7.849], [4.02, 8.399, 6.219], [4.667, 7.1, 5.483], [5.421, 1.825, 5.795], [1.115, 1.322, 7.975], [5.481, 10.305, 10.612], [2.792, 3.655, 7.81], [5.012, 0.698, 8.145], [2.661, 8.774, 8.871], [3.067, 4.83, 5.415], [4.332, 10.278, 13.72], [8.626, 5.834, 9.11], [6.256, 2.415, 14.601], [4.13, 10.072, 17.683], [2.607, 1.873, 23.404], [2.629, 5.489, 19.761], [4.067, 8.957, 19.316], [4.054, 4.663, 17.339], [7.856, 8.271, 22.977], [2.605, 5.684, 21.882], [0.856, 8.272, 22.98], [0.856, 3.02, 22.979], [7.857, 6.798, 21.589], [7.651, 0.703, 17.641], [0.856, 9.522, 21.395], [2.065, 0.026, 14.805], [0.857, 1.549, 21.59], [6.107, 7.126, 23.403], [0.857, 4.272, 21.397], [5.24, 3.686, 15.853], [9.604, 9.565, 23.35], [3.938, 5.049, 14.925], [5.766, 7.587, 15.659], [6.637, 5.013, 14.719], [9.605, 1.873, 23.403], [4.62, 1.955, 16.638], [4.357, 8.271, 22.98], [7.855, 1.548, 21.589], [3.129, 6.23, 16.413], [6.105, 5.684, 21.881], [4.2, 7.318, 17.796], [2.644, 0.172, 19.739], [9.393, 4.098, 17.153], [3.236, 7.626, 15.035], [2.606, 7.124, 23.406], [6.29, 10.324, 15.284], [6.105, 0.435, 21.879], [9.606, 7.124, 23.405], [6.134, 0.406, 19.736], [6.173, 5.506, 19.475], [4.354, 4.27, 21.398], [0.78, 9.658, 19.247], [7.856, 9.522, 21.393], [6.347, 7.291, 17.532], [4.354, 9.521, 21.396], [6.601, 3.729, 17.275], [2.604, 9.566, 23.354], [2.605, 0.436, 21.88], [0.856, 6.799, 21.59], [9.606, 0.436, 21.878], [6.106, 1.875, 23.404], [6.105, 4.316, 23.356], [9.658, 5.51, 19.699], [10.241, 8.049, 18.758], [7.856, 3.02, 22.98], [4.356, 1.548, 21.59], [2.223, 8.1, 19.374], [4.356, 6.797, 21.593], [7.854, 4.271, 21.396], [2.603, 4.315, 23.356], [8.024, 4.559, 18.838], [9.606, 5.685, 21.88], [7.713, 9.767, 19.204], [0.52, 7.316, 12.319], [6.1, 8.365, 19.275], [0.564, 0.917, 15.737], [4.356, 4.597, 19.307], [9.605, 4.314, 23.353], [1.106, 0.033, 17.46], [6.185, 1.929, 18.289], [6.106, 9.566, 23.353], [0.854, 6.475, 19.174], [8.544, 5.177, 15.527], [4.356, 3.02, 22.981], [7.807, 6.015, 17.24], [0.34, 4.525, 15.005], [6.851, 3.688, 13.004], [1.326, 5.641, 17.306], [6.349, 8.128, 11.867], [8.758, 3.698, 13.916], [4.362, 2.646, 19.131], [4.871, 6.546, 13.76], [7.573, 2.772, 19.336], [9.534, 0.077, 19.734], [2.973, 1.426, 17.946], [7.72, 10.195, 16.224], [5.779, 0.861, 13.873], [4.4, 9.297, 15.72], [0.582, 4.107, 16.693], [9.096, 0.282, 15.215], [9.437, 6.683, 14.637], [8.79, 0.034, 13.435], [7.723, 8.786, 17.31], [1.357, 2.541, 16.799]]}, "run_times": ["melt and quench of 2 cells with the learned potential PET-MAD, 64 runs (164 atoms): 1,995 to 9,779 s each on 4 vCPUs (AMD EPYC, Intel Xeon).", "r²SCAN relaxation, 128 runs (164 atoms): 112 to 1,323 s each on 16 vCPUs (AMD EPYC, Intel Xeon).", "HSE06 single point, 4 runs (164 atoms): 465 to 847 s each on 16 vCPUs (AMD EPYC, Intel Xeon)."]}